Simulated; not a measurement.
{"formula": "Nb12Sn3Sb", "space_group": "Pmmm", "property": "orbital make-up of the electronic states", "method": {"name": "r²SCAN, with Löwdin's projections of the states", "program": "our DFT code", "known_error": "In our tests on 61 crystals, our DFT code and VASP agreed within 0.05 eV on a centre and 1 point on a share nine times in ten, but another choice of orbitals often changes a share by 10 to 60% of itself, and typically moves a centre by 0.1 eV, or by 0.3 for an early metal's d and 0.7 for a metal's p."}, "notes": ["Our DFT code projects the states on free atoms' orbitals, made orthogonal by Löwdin's method, and our own script averages over energy, so counts and shares are approximate.", "A shell's centre is the mean energy of the middle 80% of its filled states, over all its element's atoms, and its marks are the means around their 10% and 90% points. Its count includes its share of the bonds, so a formally empty shell has one too.", "Energies are from the Fermi level, and states are counted down to −17 eV. A shell may have gaps between its marks, so its centre is a mean and needn't be a level. Weight in a distant band can pull a mark far out, and the centre too.", "Densities of states are of both spins, and are converged to about 5%, except beside narrow peaks and in dips. Those at the Fermi level are averaged over about 0.1 eV, so beside a steep edge they take in its tail.", "The rest of the states lies in shells that aren't named, such as most elements' outer s, or in no orbital, as between the atoms. Most metals' empty p shells aren't projected on, so their neighbours' counts and shares take in part of that weight.", "These states are calculated without spin–orbit coupling, which would split Sb 5p and Sn 5p."], "structure": {"cell": {"a": 5.296, "b": 5.288, "c": 10.623}, "sites": [["Nb", "2m", 0, 0.2502, 0], ["Nb", "2n", 0, 0.2516, 0.5], ["Nb", "2s", 0.5, 0, 0.1244], ["Nb", "2s", 0.5, 0, 0.3759], ["Nb", "4x", 0.2538, 0.5, 0.251], ["Sn", "1f", 0.5, 0.5, 0], ["Sn", "2q", 0, 0, 0.25], ["Sb", "1h", 0.5, 0.5, 0.5]], "relaxed_in": "r²SCAN", "starting_structure": "a calculated one from the Materials Project"}, "values": {"filled_shells": {"Nb 4d": {"electrons_per_atom": 4.3, "centre_eV": -1.75, "lower_mark_eV": -4.2, "upper_mark_eV": -0.3}, "Sn 5s": {"electrons_per_atom": 1.2, "centre_eV": -8.28, "lower_mark_eV": -8.8, "upper_mark_eV": -5.7}, "Sn 5p": {"electrons_per_atom": 2.8, "centre_eV": -3.1, "lower_mark_eV": -4.7, "upper_mark_eV": -0.9}, "Sb 5s": {"electrons_per_atom": 1.3, "centre_eV": -10.58, "lower_mark_eV": -10.8, "upper_mark_eV": -7.8}, "Sb 5p": {"electrons_per_atom": 3.3, "centre_eV": -4.14, "lower_mark_eV": -5.2, "upper_mark_eV": -1.6}}, "states_at_the_fermi_level_per_eV_per_atom": 1.43, "mean_states_per_eV_per_atom_in_ranges_from_the_fermi_level": {"−1.5 to 0 eV": 1.06, "−0.3 to 0 eV": 1.53, "0 to 0.3 eV": 0.68, "0 to 1.5 eV": 0.48}, "shares_at_the_fermi_level_percent": {"Nb 4d": 85, "Sn 5p": 5, "Sb 5p": 1, "the rest": 9}, "states_at_the_fermi_level_per_eV_per_atom_of_its_element": {"Nb 4d": 1.63, "Sn 5s": 0.037, "Sn 5p": 0.35, "Sb 5s": 0.033, "Sb 5p": 0.19}}, "ground_state": {"method": "r²SCAN", "program": "our DFT code", "energy_above_hull_meV_per_atom": 1, "magnetic_order": "none"}, "notes_on_the_results": {"notes": ["Within 1.5 eV of the Fermi level the density of states, per eV and atom and averaged over about 0.1 eV, is highest (1.62) at −0.10 eV. It stays above half of that from −0.83 to +0.13 eV. Within 1.5 eV of the Fermi level it is lowest (0.26) at +0.40 eV."]}, "run_times": {"this_property": ["Our DFT code, r²SCAN single point with density of states (16 atoms, 196 k-points, 1,183-point k-mesh for the density of states): 53 s on 16 vCPUs (AMD EPYC)."]}}